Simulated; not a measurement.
{"formula": "Na2SrZrF8", "space_group": "I-4", "property": "relaxed structure and formation energy", "method": {"name": "r²SCAN", "program": "dft", "known_error": "On oxides and halides in our tests, it missed measured formation enthalpies by 0.07 eV per atom and volumes by 1% on average. Its competing phases and elements may have used any of our builds. Put on one zero, their energies agreed within 0.13 meV per atom in nine of ten, but about one magnetic run in fifty ended in another state."}, "notes": ["A learned potential took the relaxation's first steps, and DFT finished it. No distortion of lower symmetry was looked for, except any that an order of spins or orbitals brings, so the crystal may be unstable against one.", "The hull is built from a list of measured and predicted phases of these elements, in the same method. Most of those were relaxed by a learned potential and then loosely by DFT, which in a few left the potential's cell as it was.", "In our tests the cohesive energies of 22 transition metals missed by 0.4 eV per atom on average, and a compound carries its elements' errors in proportion.", "A label such as Na1 counts that element's sites, in the structure's order.", "The formation energy is relative to bcc Na, fcc Sr (ferromagnetic in r²SCAN, unlike the real metal; the moments lower that metal by about 8 meV per Sr atom), ω-Zr (lower in r²SCAN than its usual form) and F₂ molecules.", "Our list of phases has no other structure of this formula, so none was compared.", "The gap of a halide in r²SCAN is typically 25 to 35% too narrow, by our tests."], "values": {"formation_energy_eV_per_atom": -3.776, "energy_above_hull_meV_per_atom": 21, "cohesive_energy_eV_per_atom": 5.16, "band_gap_eV": 6.95, "gap_is_direct": true, "least_direct_gap_eV": 6.95, "density_g_per_cm3": 3.73, "volume_Å3_per_atom": 13.98, "magnetic_order": "none", "dimensions_of_bonding": 3, "is_polar": false, "nearest_neighbours_Å": {"Zr–F": 2.11, "Na–F": 2.18, "Sr–F": 2.44}, "neighbours": {"Na1": "8 F (4 at 2.19 and 4 at 2.94 Å)", "Na2": "4 F at 2.18 Å [NaF₄, with angles of 98 and 137°]", "Sr": "8 F (4 at 2.44 and 4 at 2.54 Å) [distorted SrF₈ triangular dodecahedron]", "Zr": "8 F (4 at 2.11 and 4 at 2.14 Å) [ZrF₈ triangular dodecahedron]", "F1": "1 Zr at 2.14 Å, 1 Na at 2.19 Å and 1 Sr at 2.44 Å", "F2": "1 Zr at 2.11 Å, 2 Na at 2.18 and 2.94 Å and 1 Sr at 2.54 Å"}, "shortest_distances_of_other_pairs_Å": {"Na–Na": 3.88, "Na–Sr": 3.88, "Na–Zr": 3.88, "Sr–Zr": 3.88}, "lowest_mixture_of_other_formulas": [{"formula": "Na5Zr2F13", "space_group": "C2/m", "share_of_atoms": 0.667, "formation_energy_eV_per_atom": -3.587, "structure_is_from": "the Materials Project"}, {"formula": "SrF2", "space_group": "Fm-3m", "share_of_atoms": 0.167, "formation_energy_eV_per_atom": -4.24, "structure_is_from": "the Materials Project"}, {"formula": "Sr5Zr3F22", "space_group": "P2_12_12", "share_of_atoms": 0.167, "formation_energy_eV_per_atom": -4.192, "structure_is_from": "the Materials Project"}], "energy_above_that_mixture_meV_per_atom": 21}, "structure": {"cell": {"a": 5.581, "c": 10.77}, "sites": [["Na", "2a", 0, 0, 0], ["Na", "2c", 0, 0.5, 0.25], ["Sr", "2b", 0, 0, 0.5], ["Zr", "2d", 0, 0.5, 0.75], ["F", "8g", 0.1541, 0.3082, 0.9029], ["F", "8g", 0.2103, 0.2202, 0.6758]], "relaxed_in": "r²SCAN", "before_relaxation": {"source": "a calculated one from the Alexandria database", "space_group": "I-4", "cell": {"a": 5.671, "c": 10.899}, "sites": [["Na", "2a", 0, 0, 0], ["Na", "2c", 0, 0.5, 0.25], ["Sr", "2b", 0, 0, 0.5], ["Zr", "2d", 0, 0.5, 0.75], ["F", "8g", 0.1533, 0.3104, 0.9043], ["F", "8g", 0.2085, 0.2192, 0.6769]]}}, "notes_on_the_results": {"notes": ["Through its 8 F, Na1 shares edges with 4 Sr and 4 Zr, and corners with 4 Na. Through its 4 F, Na2 shares corners with 4 Na (Na–F–Na 97°), 4 Sr and 4 Zr. Through its 8 F, Sr shares edges with 4 Na and 4 Zr, and corners with 4 Na. Through its 8 F, Zr shares edges with 4 Na and 4 Sr, and corners with 4 Na.", "No moments survive from a start with parallel spins.", "The band gap is direct, at the zone-boundary point k = (0, 0, 1). Here k is in the reciprocal axes of the conventional cell."]}, "run_times": {"relaxation_and_ground_state": ["The learned potential PET-MAD, first guess at the structure, which DFT may not use (12 atoms): 15 s on 4 vCPUs (AMD EPYC).", "r²SCAN single point, 2 runs (12 atoms): 19 s (245 k-points) and 20 s (4×4×4 k-mesh, spin-polarised) on 4 vCPUs (Intel Xeon).", "r²SCAN relaxation (12 atoms, 4×4×4 k-mesh, 5 steps): 26 s on 4 vCPUs (Intel Xeon).", "r²SCAN single point with band energies, 2 runs (12 atoms, 4×4×4 k-mesh): 8 s (bands at 3 k-points) and 24 s (bands at 81 k-points) on 4 vCPUs (Intel Xeon).", "Together these used 7.5 vCPU-minutes."]}}